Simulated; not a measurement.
{"formula": "Na2CaMg(PO4)2", "space_group": "P2_1/c", "property": "orbital make-up of the electronic states", "method": {"name": "r²SCAN, with Löwdin's projections of the states", "program": "our DFT code", "known_error": "In our tests on 61 crystals, our DFT code and VASP agreed within 0.05 eV on a centre and 1 point on a share nine times in ten, but another choice of orbitals often changes a share by 10 to 60% of itself, and typically moves a centre by 0.1 eV, or by 0.3 for an early metal's d and 0.7 for a metal's p."}, "notes": ["Our DFT code projects the states on free atoms' orbitals, made orthogonal by Löwdin's method, and our own script averages over energy, so counts and shares are approximate.", "A shell's centre is the mean energy of the middle 80% of its filled states, over all its element's atoms, and its marks are the means around their 10% and 90% points. Its count includes its share of the bonds, so a formally empty shell has one too.", "What a shell has below the lowest energy that is counted, as in the 2s bands of N, O and F, is left out, so its count can be short.", "Energies are from the valence-band top, and states are counted down to −12 eV. A shell may have gaps between its marks, so its centre is a mean and needn't be a level. Weight in a distant band can pull a mark far out, and the centre too.", "The shares of the highest filled and the lowest empty state are means over any states that are degenerate with them. Those within 0.3 eV can differ, since a flatter band nearby can outweigh that state.", "The empty d shell of Ca is projected on for the shares, and not for the counts.", "The d shell of Ca is wide enough to take in part of the neighbours' states, so its weight in the filled states can be too high.", "The remaining notes are on the crystal's structure and ground state.", "The gap in r²SCAN is typically 20 to 30% too narrow, by our tests."], "caution": "Some of these results are doubtful; see the notes after them.", "values": {"filled_shells": {"P 3p": {"electrons_per_atom": 1.0, "centre_eV": -4.73, "lower_mark_eV": -5.6, "upper_mark_eV": -2.8}, "O 2p": {"electrons_per_atom": 5.2, "centre_eV": -2.42, "lower_mark_eV": -5.7, "upper_mark_eV": -0.3}}, "shares_within_0.3_eV_of_the_valence_band_top_percent": {"O 2p": 98, "Ca 3d": 1, "the rest": 1}, "shares_within_0.3_eV_of_the_conduction_band_bottom_percent": {"O 2p": 2, "Ca 3d": 2, "the rest": 96}, "shares_of_the_highest_filled_state_percent": {"O 2p": 98, "Ca 3d": 1, "the rest": 1}, "shares_of_the_lowest_empty_state_percent": {"Ca 3d": 1, "the rest": 98}}, "structure": {"cell": {"a": 9.085, "b": 5.184, "c": 13.395, "beta": 91.21}, "sites": [["Na", "4e", 0.0785, 0.2174, 0.387], ["Na", "4e", 0.4124, 0.219, 0.0861], ["Ca", "4e", 0.2784, 0.6843, 0.2512], ["Mg", "4e", 0.2441, 0.7392, 0.996], ["P", "4e", 0.0884, 0.2236, 0.1254], ["P", "4e", 0.4221, 0.2287, 0.3646], ["O", "4e", 0.0768, 0.6851, 0.399], ["O", "4e", 0.1084, 0.1529, 0.7281], ["O", "4e", 0.1561, 0.0952, 0.5478], ["O", "4e", 0.1677, 0.543, 0.6197], ["O", "4e", 0.3259, 0.5121, 0.8792], ["O", "4e", 0.3546, 0.0381, 0.9195], ["O", "4e", 0.4352, 0.203, 0.7544], ["O", "4e", 0.4223, 0.6791, 0.0904]], "relaxed_in": "r²SCAN", "starting_structure": "a measured one from the Crystallography Open Database"}, "ground_state": {"method": "r²SCAN", "program": "our DFT code", "energy_above_hull_meV_per_atom": 0, "magnetic_order": "none"}, "notes_on_the_results": {"notes": ["The rest of the states lies in shells that aren't named, such as most elements' outer s, or in no orbital, as between the atoms. At the conduction-band bottom it is so large that the named shells are a poor description. Most metals' empty p shells aren't projected on, so their neighbours' counts and shares take in part of that weight."]}, "run_times": {"this_property": ["Our DFT code, r²SCAN single point with density of states, 2 runs (56 atoms, 45 k-points, 330-point k-mesh for the density of states): 2.1 to 2.5 min each on 16 vCPUs (AMD EPYC).", "Of these, the runs added for the analysis of the shells (methods run: r²SCAN) used 39 vCPU-minutes.", "Of these, the runs added for the analysis of the band edges (methods run: r²SCAN) used 34 vCPU-minutes.", "A calculation may also rest on runs that weren't added for it."]}}